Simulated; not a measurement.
{"formula": "ZnSO4·7H2O", "space_group": "P2_12_12_1", "property": "the elastic constants, and the bulk, shear and Young's moduli", "method": {"name": "small strains, starting from the crystal as relaxed in RPBE", "program": "our DFT code", "run_in": "RPBE", "as_run": ["Our DFT code strained the relaxed crystal, in RPBE."], "by_quantity": ["bulk modulus: RPBE, Hill's mean"], "in_general": "The cell is strained slightly along each independent direction, its atoms are relaxed, and the elastic constants are read from the stresses, in the ground state's own method and magnetic order. The moduli are Hill's means for a dense polycrystal at 0 K. They say how a perfect crystal gives at first, and nothing of when it yields or breaks. Our DFT code, VASP or ABINIT gives the forces and stresses, and our own scripts fit the constants to them. Outside our DFT code they also relax the atoms, and they correct VASP's stress for its cutoff.", "caveats": ["The moduli of chains, molecules or separate atoms can depend strongly on how dispersion forces are treated. In our tests on seven such crystals, rVV10 multiplied r²SCAN's bulk modulus by 1.0 to 2.1, most in a noble gas and least in those with hydrogen bonds."]}, "notes": ["Our DFT code strained the relaxed crystal, in RPBE.", "The moduli of chains, molecules or separate atoms can depend strongly on how dispersion forces are treated. In our tests on seven such crystals, rVV10 multiplied r²SCAN's bulk modulus by 1.0 to 2.1, most in a noble gas and least in those with hydrogen bonds."], "values": {"bulk_modulus_in_GPa": 15, "shear_modulus_in_GPa": 9, "Young's_modulus_in_GPa": 22}, "structure": {"cell": {"a": 6.963, "b": 12.212, "c": 12.78}, "sites": [["Zn", "4a", 0.0385, 0.0795, 0.3869], ["H", "4a", -0.0173, 0.5183, 0.3785], ["H", "4a", 0.0259, 0.8943, 0.5148], ["H", "4a", 0.0344, 0.6341, 0.9007], ["H", "4a", 0.0372, 0.565, 0.4886], ["H", "4a", 0.1035, 0.2656, 0.2766], ["H", "4a", 0.1233, 0.7636, 0.2026], ["H", "4a", 0.1106, 0.9071, -0.008], ["H", "4a", 0.2257, 0.5843, 0.9486], ["H", "4a", 0.1786, 0.7847, 0.9652], ["H", "4a", 0.1992, 0.8796, 0.4365], ["H", "4a", 0.1944, 0.4208, 0.7228], ["H", "4a", 0.1998, 0.9196, 0.7243], ["H", "4a", 0.2397, 0.543, 0.6856], ["H", "4a", 0.2557, 0.9561, 0.243], ["S", "4a", 0.0069, 0.2186, 0.8157], ["O", "4a", 0.0025, 0.2398, 0.325], ["O", "4a", 0.0123, 0.3419, 0.8183], ["O", "4a", 0.0493, 0.4997, 0.4439], ["O", "4a", 0.073, 0.173, 0.9184], ["O", "4a", 0.0739, 0.9175, 0.4465], ["O", "4a", 0.1131, 0.6309, 0.9643], ["O", "4a", 0.1385, 0.1776, 0.7288], ["O", "4a", 0.1941, 0.68, 0.7068], ["O", "4a", 0.1937, 0.0294, 0.2412], ["O", "4a", 0.2036, 0.8624, 0.9517], ["O", "4a", 0.233, 0.5357, 0.1717]], "relaxed_in": "RPBE", "starting_structure": "a measured one from the Crystallography Open Database"}, "notes_on_the_results": {"notes": ["Elastic constants in GPa (atoms relaxed under strains of about 1%, x along a and y in the plane of a and b): C₁₁ = 29.2, C₁₂ = 13.2, C₁₃ = 9.3, C₂₂ = 33.1, C₂₃ = 9.4, C₃₃ = 17.6, C₄₄ = 7.6, C₅₅ = 7.6, C₆₆ = 13.4.", "A polycrystal, by Hill's mean: bulk modulus 15.2 GPa, shear modulus 8.6 GPa, Young's modulus 21.6 GPa, Poisson's ratio 0.26."]}, "run_times": {"this_calculation": ["Our DFT code, RPBE relaxation in a fixed cell for the elastic constants, 7 runs (108 atoms, 24 k-points): from 23 s (2 steps) to 2.8 min (7 steps) on 16 vCPUs, summing to 11 min."]}}